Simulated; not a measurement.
{"formula": "NiNF", "space_group": "P-3m1", "property": "band gap", "method": {"name": "HSE06, without phonons or spin–orbit coupling", "program": "dft", "known_error": "In our tests on 44 magnetic insulators of 3d metals, HSE06 missed the measured gap, mostly an edge of absorption, by 0.7 eV on average, and was usually too wide."}, "notes": ["The least direct gap is taken within one spin.", "HSE06 can hold up moments and open a false gap in a compound that is really a metal, as many with one d electron or a mixed valence are.", "The remaining notes are on the crystal's structure and ground state.", "r²SCAN+rVV10 can choose the wrong magnetic order, or give one to a crystal that really has none."], "caution": "The crystal's structure or ground state is in some doubt; see the notes after the results.", "values": {"band_gap_eV": 1.22, "gap_type": "between opposite spins", "valence_top_at": "A", "conduction_bottom_at": "L", "least_direct_gap_eV": 2.29, "least_direct_gap_at": "L"}, "structure": {"cell": {"a": 2.982, "c": 7.611}, "sites": [["Ni", "2d", "1/3", "2/3", 0.2142], ["N", "2c", 0, 0, 0.082], ["F", "2d", "1/3", "2/3", 0.6471]], "relaxed_in": "r²SCAN+rVV10", "starting_structure": "a calculated one from the Alexandria database"}, "ground_state": {"method": "r²SCAN+rVV10", "program": "dft", "energy_above_hull_meV_per_atom": 152, "band_gap_eV": 0.42, "magnetic_order": "ferromagnetic", "kind_of_order_is_decided_in_this_method": false}, "notes_on_the_results": {"notes": ["The valence top is in the minority spin, and the conduction bottom in the other.", "The remaining notes are on the crystal's structure and ground state.", "The magnetic order is undecided, since the lowest states are too close to rank with confidence.", "The gap depends on the order: in r²SCAN+rVV10 and on the same k-points, another state, with opposed spins and no net moment, has a gap that is 0.08 eV wider."]}, "run_times": {"this_property": ["HSE06 single point with band energies (6 atoms, 147 k-points, bands at 8 k-points, spin-polarised): 16 s on 16 vCPUs (AMD EPYC)."]}}